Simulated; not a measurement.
{"formula": "Ba8Rh3Au2", "space_group": "C2/m", "property": "relaxed structure and formation energy", "method": {"name": "r²SCAN", "program": "our DFT code", "known_error": "On alloys and other crystals with few anions or none in our tests, it missed measured formation enthalpies by 0.05 eV per atom and volumes by 1.5% on average. Its competing phases and elements may have used any of our builds. Put on one zero, their energies agreed within 0.13 meV per atom in nine of ten, but about one magnetic run in fifty ended in another state."}, "notes": ["A learned potential took the relaxation's first steps, and DFT finished it. No distortion of lower symmetry was looked for, except any that an order of spins or orbitals brings, so the crystal may be unstable against one.", "The values with spin–orbit coupling rest on a further run, with no atom moved and the spins started along c. All the others leave it out. In our tests on six compounds, our DFT code and VASP differed by 0.01 eV per atom on average in the coupling's effect on the formation energy.", "The hull is built from a list of measured and predicted phases of these elements, in the same method. Most of those were relaxed by a learned potential and then loosely by DFT, which in a few left the potential's cell as it was.", "In our tests the cohesive energies of 22 transition metals missed by 0.4 eV per atom on average, and a compound carries its elements' errors in proportion.", "The states at the Fermi level are averaged over about 0.1 eV.", "A label such as Ba1 counts that element's sites, in the structure's order.", "The formation energy is relative to bcc Ba, fcc Rh and fcc Au.", "Our list of phases has no other structure of this formula, so none was compared.", "r²SCAN can give a metal moments that are too large, or that the real one lacks, and can choose the wrong order."], "caution": "Some of these results are doubtful; see the notes after them.", "structure": {"cell": {"a": 15.029, "b": 9.117, "c": 7.709, "beta": 90.58}, "sites": [["Ba", "4i", 0.1091, 0, 0.3287], ["Ba", "4i", 0.3886, 0, 0.6474], ["Ba", "8j", 0.1157, 0.2394, 0.8308], ["Rh", "2a", 0, 0, 0], ["Rh", "4h", 0, 0.2613, 0.5], ["Au", "4i", 0.2565, 0, 0.999]], "relaxed_in": "r²SCAN", "before_relaxation": {"source": "a calculated one from the Alexandria database", "space_group": "C2/m", "cell": {"a": 15.079, "b": 9.202, "c": 7.825, "beta": 90.48}, "sites": [["Ba", "4i", 0.1113, 0, 0.3313], ["Ba", "4i", 0.3849, 0, 0.6463], ["Ba", "8j", 0.1161, 0.2402, 0.8308], ["Rh", "2a", 0, 0, 0], ["Rh", "4h", 0, 0.2578, 0.5], ["Au", "4i", 0.256, 0, 0.9987]]}}, "values": {"formation_energy_eV_per_atom": -0.367, "energy_above_hull_meV_per_atom": 33, "cohesive_energy_eV_per_atom": 3.4, "band_gap_eV": 0.0, "states_at_fermi_level_per_eV_per_atom": 0.54, "unenhanced_sommerfeld_coefficient_mJ_per_K2_per_mol_of_atoms": 1.26, "density_g_per_cm3": 5.66, "volume_Å3_per_atom": 40.62, "magnetic_order": "ferromagnetic", "kind_of_order_is_decided_in_this_method": false, "net_moment_μB_per_formula_unit": 0.6, "formation_energy_with_spin_orbit_eV_per_atom": -0.357, "band_gap_with_spin_orbit_eV": 0.0, "states_at_fermi_level_with_spin_orbit_per_eV_per_atom": 0.54, "dimensions_of_bonding": 3, "is_polar": false, "nearest_neighbours_Å": {"Ba–Rh": 2.98, "Ba–Au": 3.3}, "neighbours": {"Ba1": "3 Rh (1 at 3.00 and 2 at 3.19 Å) and 1 Au at 3.39 Å", "Ba2": "2 Rh at 2.98 Å (94° apart) and 1 Au at 3.38 Å", "Ba3": "2 Rh at 3.08 and 3.09 Å and 2 Au at 3.30 and 3.32 Å", "Rh1": "6 Ba (2 at 3.00 and 4 at 3.09 Å) [octahedron]", "Rh2": "6 Ba (2 at 2.98, 2 at 3.08 and 2 at 3.19 Å) [octahedron, angles 83 to 95°]", "Au": "6 Ba at 3.30 to 3.39 Å"}, "shortest_distances_of_other_pairs_Å": {"Rh–Au": 3.86}, "lowest_mixture_of_other_formulas": [{"formula": "Ba5RhAu2", "space_group": "Pbam", "share_of_atoms": 0.615, "formation_energy_eV_per_atom": -0.512, "structure_is_by_analogy": true}, {"formula": "BaRh", "space_group": "R-3m", "share_of_atoms": 0.231, "formation_energy_eV_per_atom": -0.223, "structure_is_from": "Alexandria"}, {"formula": "Ba3Rh", "space_group": "C2/m", "share_of_atoms": 0.154, "formation_energy_eV_per_atom": -0.224, "structure_is_by_analogy": true}], "energy_above_that_mixture_meV_per_atom": 33}, "notes_on_the_results": {"notes": ["The magnetic order is undecided, since no order with opposed spins was tried."]}, "run_times": {"relaxation_and_ground_state": ["The learned potential PET-MAD, first guess at the structure, which DFT may not use (13 atoms): 12 s on 4 vCPUs (Intel Xeon).", "Our DFT code, r²SCAN single point, 2 runs (13 atoms): 26 s (72 k-points, light settings) and 54 s (24 k-points, spin-polarised) on 4 vCPUs (Intel Xeon).", "Our DFT code, r²SCAN single point, 2 runs (13 atoms, 72 k-points, spin-polarised, light settings): 19 to 21 s each on 16 vCPUs (Intel Xeon).", "Our DFT code, r²SCAN relaxation, 3 runs (13 atoms): from 52 s (192 k-points, 3 steps) to 2.2 min (192 k-points, spin-polarised, 2 steps) on 16 vCPUs (Intel Xeon), summing to 4.9 min.", "Our DFT code, r²SCAN single point with band energies (13 atoms, 192 k-points, bands at 121 k-points, spin-polarised): 2.2 min on 16 vCPUs (Intel Xeon).", "Our DFT code, r²SCAN single point with density of states (13 atoms, 50 k-points, 400-point k-mesh for the density of states, spin-polarised): 60 s on 16 vCPUs (Intel Xeon).", "Our DFT code, r²SCAN+SOC single point with density of states (13 atoms, 50 k-points, 400-point k-mesh for the density of states): 3.5 min on 16 vCPUs (Intel Xeon).", "Together these used 3.4 vCPU-hours."]}}